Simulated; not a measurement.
{"series": "Mo((CH3)3CN)2(N(CH3)2)2* → Mo((CH3)3CN)(N(CH3)2)2* + (CH3)3CN* on tetragonal MoSi₂(112)", "what_changes": "the layer that covers the face", "about": "These values are gathered from the members' own records, and the series may have further members that aren't given here. A pair of members is compared in the methods that have both. The methods disagree on it if two put it in opposite orders, each by more than any stated margin, and it's otherwise too close to tell if one is within that margin. Signs are counted likewise. A percentage is null where the mean size is within the margin. Agreement between methods doesn't show that they're right.", "quantities": [{"quantity": "the top above the free molecule, in eV", "methods_and_checks": ["Plane-wave PAW DFT. rev-vdW-DF2 made the structures and vibrations, from starts that learned potentials proposed, and r²SCAN+rVV10, optB88-vdW and RPBE are single points on those structures. optB88-vdW is close kin to rev-vdW-DF2, so their agreement shows little. RPBE has no dispersion, so it binds large fragments too weakly, to the slab and to each other. A star marks what is adsorbed. Energies are electronic, with no zero-point energy unless they say so. PET-MAD ran with D3 dispersion. A covered cell keeps its whole layer, and no barrier to getting through that is counted. Against 15 barriers of small molecules on Ru, Rh, Ir and NiAl, derived from measurements (three are those of functionals that match molecular beams, one of them RPBE), the mean absolute error was 0.41 eV (46% of the mean size) in rev-vdW-DF2, 0.50 (55%) in r²SCAN+rVV10, 0.35 (39%) in optB88-vdW and 0.16 (18%) in RPBE. On average rev-vdW-DF2 put the 7 from the gas 0.56 eV (77%) too low, the 5 splittings on the surface 0.29 eV (31%) too low and the 3 recombinations 0.28 eV (22%) too high. In rev-vdW-DF2, 29 differences between them of over 0.2 eV (0.87 on average) were 58% off, and 86% had the right sign. So rev-vdW-DF2 missed our pass mark (0.2 eV and 25%, with differences under 50% off and 85% right in sign). RPBE met it. Trends between faces are barely tested. No measured case had a halogen, a precursor or a large ligand, or was on Mo or a silicide. That check is of clean faces. Among spectators only two values were checked, water's binding among O on Ru and CO's barrier to burning among O on Rh (with 0.44 of a layer, against the measured 0.5), and the mean absolute error was 0.18 eV (20% of the mean size) in rev-vdW-DF2, 0.33 (37%) in r²SCAN+rVV10, 0.18 (21%) in optB88-vdW and 0.27 (30%) in RPBE. These are too few for a pass."], "members": [{"member": "none", "note": "On the lowest proposed path DFT couldn't converge this step's saddle, so the barrier is only an estimate, which may be too high or too low.", "rev-vdW-DF2": -1.36, "r²SCAN+rVV10": -1.59, "RPBE": 1.87}, {"member": "(CH3)3CN*, 3 in the cell, or 1.8 a nm²", "note": "Its own record lists doubts. ", "r²SCAN+rVV10": 0.9, "optB88-vdW": 0.76, "RPBE": 5.52}, {"member": "N(CH3)2*, 4 in the cell, or 2.4 a nm²", "note": "Its own record lists doubts. ", "r²SCAN+rVV10": -0.46, "optB88-vdW": -0.5, "RPBE": 4.57}, {"member": "I*, 6 in the cell, or 3.6 a nm²", "note": "Its own record lists doubts.", "rev-vdW-DF2": -0.35, "r²SCAN+rVV10": -0.6, "optB88-vdW": -0.6, "RPBE": 4.24}, {"member": "CH3*, 8 in the cell, or 4.8 a nm²", "note": "On the lowest proposed path DFT found no saddle, and its products relaxed straight back to the reactants. The path may rise further, so the barrier is a lower bound for it. Its own record lists doubts. ", "rev-vdW-DF2": 2.86, "r²SCAN+rVV10": 2.94, "optB88-vdW": 2.38, "RPBE": 8.45}, {"member": "Cl*, 8 in the cell, or 4.8 a nm²", "note": "On the lowest proposed path DFT couldn't converge this step's saddle, so the barrier is only an estimate, which may be too high or too low. Its own record lists doubts. ", "rev-vdW-DF2": 0.79, "r²SCAN+rVV10": 0.34, "optB88-vdW": 0.48, "RPBE": 5.98}, {"member": "H*, 8 in the cell, or 4.8 a nm²", "note": "Its own record lists doubts.", "rev-vdW-DF2": -1.23, "r²SCAN+rVV10": -1.52, "optB88-vdW": -1.33, "RPBE": 2.35}, {"member": "Si*, 26 in the cell, or 15.7 a nm²", "note": "On the lowest proposed path DFT couldn't converge this step's saddle, so the barrier is only an estimate, which may be too high or too low. Its own record lists doubts. ", "r²SCAN+rVV10": -1.76, "optB88-vdW": -2.12, "RPBE": 1.33}, {"member": "Mo*, 32 in the cell, or 19.4 a nm²", "note": "On the lowest proposed path DFT couldn't converge this step's saddle, so the barrier is only an estimate, which may be too high or too low. Its own record lists doubts.", "rev-vdW-DF2": -5.77, "r²SCAN+rVV10": -6.56, "optB88-vdW": -5.8, "RPBE": -1.57}]}]}